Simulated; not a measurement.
{"formula": "LaPd2As2", "space_group": "I4/mmm", "property": "sound speeds, the Debye temperature, and rough estimates of the thermal conductivity", "method": {"name": "Christoffel's equation for sound, starting from the crystal as relaxed in BEEF-vdW", "program": "VASP 6.6.1", "run_in": "BEEF-vdW", "by_quantity": ["Debye temperature, longitudinal speed of sound, transverse speed of sound: BEEF-vdW, from the elastic constants"], "in_general": "The elastic constants, from strained cells in the ground state's own method, give the speeds and the Debye temperature. Cahill's model gives the conductivity of a glass, and Slack's formula a rough one for the crystal, with no scattering calculated and the anharmonicity guessed from Poisson's ratio. In our test on 51 measured crystals, with r²SCAN's elastic constants, Slack's was typically off by a factor of 2.6, either way. The ground state's own program gives the stresses. Our own scripts fit the elastic constants to them, and apply the published formulas."}, "values": {"longitudinal_sound_speed_of_a_polycrystal_in_km/s": 4.17, "shear_sound_speed_of_a_polycrystal_in_km/s": 2.06, "Debye_mean_of_the_sound_speeds_in_km/s": 2.3, "highest_sound_speed_in_any_direction_in_km/s": 4.35, "lowest_sound_speed_in_any_direction_in_km/s": 1.7, "acoustic_impedance_of_a_polycrystal_in_MRayl": 34.3, "Debye_temperature_from_the_elastic_constants_in_K": 252, "least_lattice_thermal_conductivity_at_300_K_by_Cahill's_model_in_W/(m_K)": 0.59, "lattice_thermal_conductivity_at_300_K_by_Slack's_formula_in_W/(m_K)": null}, "structure": {"cell": {"a": 4.375, "c": 10.569}, "sites": [["La", "2a", 0, 0, 0], ["Pd", "4d", 0, 0.5, 0.25], ["As", "4e", 0, 0, 0.3806]], "relaxed_in": "BEEF-vdW", "starting_structure": "a calculated one from the Materials Project"}, "notes_on_the_results": {"notes": ["Sound, from the elastic constants by VASP's BEEF-vdW: in a polycrystal 4.17 km/s lengthwise and 2.06 in shear, from a bulk modulus of 96.3 GPa, a shear modulus of 35.0 GPa and a density of 8.24 g/cm³. Its acoustic impedance is 34.3 MRayl.", "The three waves' speeds in km/s are 4.17, 2.31 and 1.84 along a; 4.05, 2.31 and 2.31 along c. Over all directions they range from 1.70 to 4.35.", "Debye temperature: 252 K, from a mean speed of 2.30 km/s, which is over the single crystal's directions and weights the slowest waves most.", "Cahill's model gives 0.59 W/(m K) at 300 K for the conductivity that its lattice would have as a glass, which is roughly the least that it could have.", "In BEEF-vdW it is a metal, whose electrons carry and scatter heat, so Slack's estimate is left out."]}, "run_times": {"this_calculation": ["The learned potential PET-OMat, finite-difference Hessian to precondition DFT's relaxation, 4 runs (5 atoms): 9 to 10 s each on 4 vCPUs (AMD EPYC), summing to 39 s.", "VASP, BEEF-vdW relaxation in a fixed cell for the elastic constants, 4 runs (5 atoms, 16×16×16 k-mesh): from 18 min (2 steps) to 1.7 h (5 steps) on 16 vCPUs (AMD EPYC), summing to 3.6 h.", "Together these used 58 vCPU-hours."]}}